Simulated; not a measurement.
{"property": "capture of carriers at a defect's level", "host": "monoclinic HfO₂", "formula": "HfO2", "space_group": "P2_1/c", "defect": "an interstitial Au", "symbol": "Au_i", "level": "(+2/+1)", "series": ["Capture at the levels of Au_i in monoclinic HfO₂", "Capture at the (+2/+1) level of Au_i in monoclinic HfO₂, alone and with a neighbouring defect", "Capture at the (+2/+1) level of interstitials in monoclinic HfO₂", "Capture at the (+2/+1) level of interstitial Au, in several hosts"], "method": "Every value is calculated by DFT, and not measured, in our plane-wave PAW DFT code. Each is under its method's name: the screened hybrid HSE06; DD-r²SCAN, which is r²SCAN with a share of 1/ε∞ = 0.22 of unscreened exact exchange; the middle-range hybrid HISS; or plain r²SCAN, whose gap is too narrow. The cell has 144 sites, on r²SCAN's lattice, with one mean-value k-point and smooth cutoffs centred on 510 eV (HSE06 and HISS) and 540 eV (DD-r²SCAN and r²SCAN). Each charge's start came from a search of many sites, shapes and spins in r²SCAN and HSE06. HSE06 relaxed those starts. To find two states that a downhill path joins, one charge's structure is then given the other charge and relaxed. Each method relaxed both states at those spins, and followed each along the line through the minima, with closed shells kept unpolarised. Lower electronic states were searched for at both minima's structures, and not at the other points. The points take a looser SCF tolerance than the default, which moved a test's energy by under 0.2 meV. Where the carrier leaves its orbital on the defect, the difference of the two curves is extended as a straight line. Levels have Kumagai and Oba's correction (Phys. Rev. B 89, 195205), and count from that method's own band edges. The ions beyond the cell are added, as a second vibration that a point charge displaces, to the relaxation energies, Huang–Rhys factors, light, barriers and cross-sections. Cross-sections follow Alkauskas, Yan and Van de Walle (Phys. Rev. B 90, 075202), on each method's anharmonic curves. All take HSE06's electron–phonon coupling with the bands within 26 meV of the edge, uncorrected for the cell's charge, and a point charge's Sommerfeld factor at HSE06's harmonic mean mass. That analysis is by our own code. There is no spin–orbit coupling, dispersion term, vibrational entropy or narrowing of the gap by vibrations.", "lab_check": {"result": "This kind missed most of the marks that were set before it was compared with measurements. Only its levels passed. The figures are HSE06's, mostly for Si, Ge and GaN, and no gate oxide or silicon nitride was checked.", "levels": "Passed in HSE06 and DD-r²SCAN, and missed in the other two. 55 of 57 were found, and missed by 0.13 eV on average (10% of the gap), and by up to 0.67. DD-r²SCAN's missed by 0.13, HISS's by 0.18 and r²SCAN's by 0.28. Differences within a host missed by 0.14 eV, which is 90% of their mean size, though those over 0.2 eV had the right sign in 93% of pairs. The only three in oxides (Ga₂O₃ and ZnO) were all about 0.4 eV too shallow (34 to 71% of their depth). HSE06's gaps of GaN and AlN are 8% too narrow, and the other hybrids' 5 to 16% too wide. Oxides' gaps may be further off.", "relaxation_energies": "Missed. 20 were too large by 0.17 eV on average (53% of the measured mean), as an offset and not a factor, and the other hybrids' were larger still. In GaN about 0.07 eV of that comes from how the measured ones are defined. Changes within a host were good to 28%, and those over 0.1 eV had the right sign in 96% of pairs. Ten phonon energies were 37% too low, largely as they leave out the ions beyond the cell.", "light": "Missed. All 16 energies were too low, by 0.45 eV on average (17%; DD-r²SCAN's missed by 12% and HISS's by 11%) and by up to 1.3 in ZnO, though changes over 0.2 eV within a host all had the right sign. Ten widths in GaN were within 11% on average, but their order was unreliable.", "cross_sections": "Missed badly. 30 of 44 got a value. The 16 that release under three times their relaxation energy were off by a median factor of 10, and by up to 10⁵. The other 14 were off by a median factor of about 6,000, and by up to 10¹⁰ or more, nearly all too low, as were all 7 at attractive centres.", "barriers": "Missed. The cross-sections' own had a value for only 11, which missed by 0.02 eV on average, or as much as their size. Of the 16 classical barriers on the curves, 8 were under 0.1 eV, and the rest were 0.12 to 2.3 eV. So a high barrier or a small cross-section here doesn't show that the real capture is slow."}, "known_error": "A random sample, of 69 levels of 25 defects, was repeated in HSE06 in a cell about twice as large, at one k-point. In gaps over 2 eV the levels moved by 0.3% of the gap on average, the relaxation energies by 1.5% of their mean and the barriers by 5% of theirs. In narrower gaps those were 1.3%, 7% and 27%, the last mostly in a few cases. Cross-sections typically moved under twofold, but at worst by over 10⁵ (in Ge). By the later, fuller set of those repeats, about one in nine distances between the minima, and one in seven Huang–Rhys factors, moved by 10% or more. Searching 26 crossings in all coordinates changed their barriers by about 20% of their mean, and lowered 5 by over 0.1 eV. In a small cell, VASP's HSE06 repeated 172 sums of the two relaxation energies to 0.3% of their mean in the wider gaps, and to 0.5% in the narrower. In one more it ended in another electronic state, and was 55% higher. A barrier that rests on an extended curve is rough. Searching 47 defects again, with three times the random moves, found a state that was over 0.1 eV lower at 5 of their 154 stable charges (3%), all in oxides.", "definitions": "Q is the mass-weighted distance along the straight line from the higher charge's minimum (x = 0) to the lower's (x = 1). A charge's relaxation energy is its energy at the other's structure above its own minimum. Its phonon energy is from the cell's curvature along Q about that minimum, and its Huang–Rhys factor counts the phonons in its relaxation. A barrier on the curves is the least classical energy at which the two states meet, with the carrier at its band's edge. Tunnelling or a crossing off the line can make a real activation energy far lower, and a repulsive centre's field adds to it. Marcus's is (released − λ)²/4λ, for the mean relaxation energy λ, where the two are within twofold. A capture is inverted if it releases more than the final charge's relaxation energy. Light's energies are vertical ones, between the level and that band's edge. They're given where they lie in the gap and both charges keep the carrier on the defect, and don't show that it glows. A width is at half height, for a Gaussian. It takes one vibration along the line for all those in the cell, and so is narrower than they would give wherever soft and stiff ones both take part. A cross-section is for direct capture by many phonons alone, into one final structure, and is the coefficient over √(3kT/m), with the density-of-states mass. It leaves out capture through excited or hydrogen-like states, other vibrations, Auger capture and light, so a real one can be far larger. The carrier is taken to be in its band, though many oxides trap holes by themselves. A host's atom between the sites, with an empty site beside it, has sometimes just swung aside by about 1 Å, with its bonds whole. A small v is a vacancy.", "notes_with_values_in_HSE06_unless_they_name_another_method": ["In this host HSE06 traps a hole with no defect, about 0.11 eV from its band's edge. So a defect binds one only by as much as its level is deeper than that.", "Some of these results are doubtful; see the notes after them."], "band_gap_eV": {"HSE06": 5.72, "DD-r²SCAN": 6.58, "HISS": 6.58, "r²SCAN": 4.59}, "level_above_valence_band_eV": {"HSE06": 2.1, "DD-r²SCAN": 2.59, "HISS": 2.74, "r²SCAN": 1.4}, "distance_between_the_minima_u½Å": {"HSE06": 13.47, "DD-r²SCAN": 13.61, "HISS": 13.64, "r²SCAN": 13.56}, "longest_move_of_an_atom_Å": {"HSE06": 0.89, "DD-r²SCAN": 0.9, "HISS": 0.9, "r²SCAN": 0.89}, "part_of_each_relaxation_energy_from_ions_beyond_the_cell_eV": 0.28, "states": [{"charge": 2, "net_spin_μB": 1, "structure_in_HSE06": "One Au lies between the sites, with 6 O at 2.09 to 2.70 Å and 2 Hf at 2.61 Å.", "relaxation_energy_eV": {"HSE06": 1.75, "DD-r²SCAN": 1.85, "HISS": 1.98, "r²SCAN": 1.55}, "phonon_energy_meV": {"HSE06": 12, "DD-r²SCAN": 12, "HISS": 13, "r²SCAN": 12}, "Huang_Rhys_factor": {"HSE06": 130.0, "DD-r²SCAN": 130.0, "HISS": 140.0, "r²SCAN": 110.0}}, {"charge": 1, "net_spin_μB": 0, "structure_in_HSE06": "One Au lies between the sites, with 6 O at 2.06 to 2.59 Å and 4 Hf at 2.66 to 2.84 Å.", "relaxation_energy_eV": {"HSE06": 1.75, "DD-r²SCAN": 1.78, "HISS": 1.86, "r²SCAN": 1.65}, "phonon_energy_meV": {"HSE06": 12, "DD-r²SCAN": 12, "HISS": 13, "r²SCAN": 12}, "Huang_Rhys_factor": {"HSE06": 120.0, "DD-r²SCAN": 120.0, "HISS": 130.0, "r²SCAN": 120.0}}], "electron_capture": {"reaction": "Au_i(+2) + e⁻ → Au_i(+1)", "centre": "attractive", "energy_released_eV": {"HSE06": 3.62, "DD-r²SCAN": 3.99, "HISS": 3.83, "r²SCAN": 3.18}, "barrier_on_the_curves_eV": {"HSE06": "not found, as the level stops moving", "DD-r²SCAN": "not found, as the level stops moving", "HISS": "not found, as the level stops moving", "r²SCAN": "not found, as the level stops moving"}, "Marcus's_barrier_eV": {"HSE06": 0.5, "DD-r²SCAN": 0.65, "HISS": 0.48, "r²SCAN": 0.39}, "emitted_light_eV": {"HSE06": 1.88, "DD-r²SCAN": 2.21, "HISS": 1.98, "r²SCAN": 1.53}, "its_width_at_0_K_eV": {"HSE06": 0.38, "DD-r²SCAN": 0.39, "HISS": 0.39, "r²SCAN": 0.38}, "absorbed_light_that_frees_the_carrier_eV": {"HSE06": 5.38, "DD-r²SCAN": 5.84, "HISS": 5.82}, "no_cross_section": "The curves give none."}, "hole_capture": {"reaction": "Au_i(+1) + h⁺ → Au_i(+2)", "centre": "repulsive", "energy_released_eV": {"HSE06": 2.1, "DD-r²SCAN": 2.59, "HISS": 2.74, "r²SCAN": 1.4}, "barrier_on_the_curves_eV": {"HSE06": 0.07, "r²SCAN": 0.01}, "Marcus's_barrier_eV": {"HSE06": 0.02, "DD-r²SCAN": 0.08, "HISS": 0.09, "r²SCAN": 0.01}, "emitted_light_eV": {"HSE06": 0.34, "DD-r²SCAN": 0.74, "HISS": 0.76}, "its_width_at_0_K_eV": {"DD-r²SCAN": 0.38, "HISS": 0.38}, "absorbed_light_that_frees_the_carrier_eV": {"HSE06": 3.84, "DD-r²SCAN": 4.37, "HISS": 4.6, "r²SCAN": 3.05}, "direct_multiphonon_cross_section_at_300_K_cm²": {"HSE06": 2.1e-18, "DD-r²SCAN": 2.4e-20, "HISS": 1.9e-20, "r²SCAN": 9.4e-18}, "its_range_among_the_hybrids_in_decades": 2.0, "in_HSE06": {"coupling_eV_per_u½Å": 0.0029, "coupling_taken_at": "Au_i(+2)", "Sommerfeld_factor_at_300_K": 0.0014, "coefficient_at_300_K_cm³_per_s": 1.4e-11, "cross_section_cm²": {"150 K": 2.5e-19, "450 K": 6.2e-18}, "its_activation_energy_near_300_K_eV": 0.07}}, "agreement_between_methods": {"the_level_lies": {"in the gap's lower half": "HSE06, DD-r²SCAN, HISS and r²SCAN"}, "the_electron's_capture_is": {"inverted": "HSE06, DD-r²SCAN, HISS and r²SCAN"}, "the_hole's_capture_is": {"inverted": "HSE06, DD-r²SCAN and HISS", "not inverted": "r²SCAN"}, "range_of_λ_among_the_hybrids_as_percent_of_its_mean": 9}, "atoms_in_HSE06": {"orbital_that_takes_the_carrier": "By Löwdin's projections at x = 0.5 and one k-point, which can make like atoms differ, it has 39% on Au1 (mostly d), 15% on O1 (mostly p), 14% on O2 (mostly p), 12% on O3 (mostly p) and 9% on O4 (mostly p), and 1% on the half of the atoms that is furthest from the defect.", "bonds_and_near_distances_that_change_most_Å_from_+2_to_+1": ["O6–Au1 2.702 → 2.165", "Hf4–Au1 3.313 → 2.812", "O2–Au1 2.093 → 2.592", "O4–Au1 2.095 → 2.585", "Hf1–O2 2.255 → 2.099", "Hf3–Au1 2.992 → 2.839"], "columns": "atom | place at x = 0, in Å from the defect's middle | move to x = 1, in Å | moments at x = 0 and 1, in μB | Bader charges likewise", "nearest_atoms": ["Au1 | 0.00 0.00 0.00 | -0.57 -0.26 -0.63 | 0.44 0.00 | 0.72 0.32", "O1 | 0.57 -1.80 -0.91 | 0.14 -0.20 -0.05 | 0.13 0.00 | -1.23 -1.28", "O2 | -0.57 1.80 0.91 | 0.02 0.02 0.01 | 0.13 0.00 | -1.23 -1.34", "O3 | 0.07 0.96 -1.86 | 0.09 0.19 -0.08 | 0.13 0.00 | -1.24 -1.21", "O4 | -0.07 -0.96 1.86 | 0.10 0.09 -0.05 | 0.13 0.00 | -1.24 -1.35", "Hf1 | -1.94 0.21 1.72 | 0.20 0.07 -0.02 | -0.01 0.00 | 2.71 2.72", "Hf2 | 1.94 -0.21 -1.72 | -0.05 0.01 0.11 | -0.01 0.00 | 2.71 2.71", "O5 | 2.38 1.27 -0.17 | -0.03 0.00 0.05 | 0.00 0.00 | -1.40 -1.41", "O6 | -2.38 -1.27 0.17 | 0.04 0.04 -0.01 | 0.00 0.00 | -1.40 -1.33", "Hf3 | -1.29 2.47 -1.08 | 0.02 -0.01 0.05 | 0.00 0.00 | 2.77 2.75", "Hf4 | -1.27 -2.86 -1.10 | 0.06 -0.10 -0.03 | 0.00 0.00 | 2.77 2.72"]}, "curves_in_HSE06": {"columns": "x | Q in u½Å | the cell's energy in eV above its own minimum, of Au_i(+2) | of Au_i(+1). Brackets mark a point that the curve leaves out, as one charge's electrons are changing their state there or before it, and a dash one that wasn't obtained.", "points": ["-0.86 | -11.56 | 2.548 | (3.755)", "-0.62 | -8.36 | 1.381 | 2.853", "-0.42 | -5.61 | 0.614 | 2.269", "-0.22 | -3.01 | 0.168 | 1.860", "0.00 | 0.00 | 0.000 | 1.463", "0.12 | 1.68 | 0.045 | 1.235", "0.25 | 3.37 | 0.170 | 0.997", "0.38 | 5.05 | 0.355 | 0.760", "0.50 | 6.74 | 0.580 | 0.535", "0.62 | 8.42 | 0.820 | 0.334", "0.75 | 10.11 | 1.055 | 0.165", "0.88 | 11.79 | 1.268 | 0.046", "1.00 | 13.47 | 1.470 | 0.000", "1.22 | 16.49 | 1.926 | 0.192", "1.39 | 18.68 | 2.469 | 0.629", "1.56 | 20.99 | (3.326) | 1.425", "1.73 | 23.29 | – | 2.633"]}, "host_crystal": {"primitive_cell_Å": ["5.1136 0.0000 -0.0068", "0.0000 5.1816 0.0000", "-0.8647 0.0000 5.2237"], "supercell_matrix": [[-1, 2, -1], [1, 2, 1], [2, -1, -1]], "nearest_image_Å": 12.4, "means_over_directions_in_r²SCAN": {"optical_permittivity": 4.55, "static_permittivity": 17.6, "mean_longitudinal_optical_phonon_meV": 83}, "masses_of_one_band_and_valley_in_HSE06": {"electron": {"density_of_states": 1.6, "harmonic_mean": 1.3}, "hole": {"density_of_states": 3.1, "harmonic_mean": 2.7}}}, "notes_on_the_results": {"notes_with_values_in_HSE06_unless_they_name_another_method": ["Au_i(+2) is never the lowest charge (a negative U), by at least 0.04 eV: +3 and +1 are equal at 2.13 eV from the valence band's edge.", "In HSE06, DD-r²SCAN, HISS and r²SCAN the level stops moving along the line before it reaches the conduction band. An excited state, which an extended curve may follow, or other motions could still take it there, so this doesn't show that electrons are captured slowly.", "In HSE06, DD-r²SCAN, HISS and r²SCAN an atom moves by over 0.6 Å, so one straight vibration describes the change only roughly."]}, "run_times": ["HSE06 relaxation and search for lower electronic states in our DFT code, 3 runs (145 atoms): 30 to 34 s each on one H100.", "HSE06 in our DFT code: both charges' relaxations, the points of both curves, and the searches for lower electronic states (145 atoms): 273 s on one H100.", "HSE06 relaxation of the perfect supercell, and band edges in the primitive cell, in our DFT code (144 atoms): 19 s on one H200.", "HSE06 electron–phonon couplings with the band edges in our DFT code (145 atoms): 161 s on one H100.", "DD-r²SCAN in our DFT code: both charges' relaxations, the points of both curves, and the searches for lower electronic states (145 atoms): 339 s on one H100.", "DD-r²SCAN relaxation of the perfect supercell, and band edges in the primitive cell, in our DFT code (144 atoms): 17 s on one H200.", "HISS in our DFT code: both charges' relaxations, the points of both curves, and the searches for lower electronic states (145 atoms): 336 s on one H100.", "HISS relaxation of the perfect supercell, and band edges in the primitive cell, in our DFT code (144 atoms): 49 s on one H200.", "r²SCAN in our DFT code: both charges' relaxations, the points of both curves, and the searches for lower electronic states (145 atoms): 1,917 s on 32 vCPUs (AMD EPYC 9755).", "r²SCAN relaxation of the perfect supercell, and band edges in the primitive cell, in our DFT code (144 atoms): 20 s on 32 vCPUs (AMD EPYC)."]}